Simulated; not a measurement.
{"formula": "KCN", "space_group": "Pmmn", "property": "relaxed structure and ground state", "method": {"name": "PBE0", "program": "dft", "in_general": "The crystal is relaxed with density functional theory in a plane-wave PAW code, using PBE0, a hybrid functional with a quarter of exact exchange, with spin. DFT starts from a learned potential's guess (PET-MAD or PET-OMat) where that lies near the starting structure, and from the starting structure too where the guess goes far. A few collinear magnetic orders are tried wherever a moment survives, and the relaxation keeps the starting symmetry unless such an order lowers it. All this is at 0 K, for perfectly ordered crystals, without zero-point energy, spin–orbit coupling, a Hubbard U or long-range dispersion forces. Here r²SCAN relaxes each crystal first and searches its magnetic orders. PBE0 then relaxes it again on a coarser k-mesh, and its energy is corrected to the usual mesh by the change that r²SCAN shows between the two. In HSE06, where we tested it, that leaves an error of about 2 meV per atom in an insulator, and up to 20 in a metal. Where both functionals give a crystal no moments and a gap of over 0.15 eV, and r²SCAN shows that the coarser mesh displaces its structure, that is corrected in the same way.", "caveats": ["At room temperature it is cubic, with its CN ions oriented at random. This is the ordered orthorhombic form that it takes when cold."]}, "values": {"volume_Å3_per_atom": 23.12, "density_g_per_cm3": 1.56, "formation_energy_eV_per_atom": -0.291, "band_gap_eV": 7.76, "least_direct_gap_eV": 7.98, "magnetic_order": "none"}, "structure": {"origin_choice": 2, "cell": {"a": 4.233, "b": 6.177, "c": 5.306}, "sites": [["K", "2a", 0.25, 0.25, 0.2243], ["C", "2b", 0.25, 0.75, 0.3594], ["N", "2b", 0.25, 0.75, 0.1397]], "relaxed_in": "PBE0", "starting_structure": "a calculated one from the Materials Cloud three-dimensional crystals database, as copied in the data set Massive Atomic Diversity", "before_relaxation": {"space_group": "Pmmn", "origin_choice": 2, "cell": {"a": 4.145, "b": 6.061, "c": 5.267}, "sites": [["K", "2a", 0.25, 0.25, 0.2275], ["C", "2b", 0.25, 0.75, 0.3602], ["N", "2b", 0.25, 0.75, 0.1366]]}}, "notes_on_the_results": {"notes": ["Relaxed KCN: space group Pmmn, 6 atoms in the primitive cell, 23.12 Å³ per atom, 1.56 g/cm³", "Neighbours: K has 4 N (2 at 2.87 and 2 at 3.12 Å) and 4 C (2 at 3.06 and 2 at 3.17 Å) [2 more C at 3.75 Å]. C has 1 N at 1.17 Å and 4 K (2 at 3.06 and 2 at 3.17 Å). N has 1 C at 1.17 Å and 4 K (2 at 2.87 and 2 at 3.12 Å).", "Formation energy: −0.291 eV per atom, from bcc K (space group Im-3m), graphite (space group P6_3/mmc) and N₂ molecules.", "Magnetism: no moments.", "r²SCAN had relaxed the crystal to 22.57 Å³ per atom.", "Band gap (PBE0): 7.76 eV, indirect, from the zone-boundary point k = (0, 0, 0.5) to Γ. The least direct gap is 7.98 eV, at a point near k = (0, 0, 0.3). On this structure r²SCAN's gap is 5.77 eV, and its least direct gap is 5.99 eV. Here k is in the reciprocal axes of the conventional cell."]}, "run_times": {"this_calculation": ["r²SCAN single point, 4 runs (6 atoms): from 3 s (36 k-points) to 5 s (280 k-points) on 4 vCPUs (AMD EPYC), summing to 16 s.", "r²SCAN relaxation (6 atoms, 72 k-points, 5 steps): 4 s on 4 vCPUs (AMD EPYC).", "PBE0 relaxation (6 atoms, 36 k-points, 6 steps): 13 s on 16 vCPUs (AMD EPYC).", "r²SCAN single point with band energies, 2 runs (6 atoms, 72 k-points): 3 s (bands at 31 k-points) and 6 s (bands at 111 k-points) on 4 vCPUs (AMD EPYC).", "PBE0 single point with band energies (6 atoms, 54 k-points, bands at 3 k-points): 6 s on 16 vCPUs (AMD EPYC).", "Together these used 7.0 vCPU-minutes."]}}